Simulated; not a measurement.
{"formula": "Ca4SnS5", "space_group": "I4", "property": "Seebeck coefficient against doping and temperature", "of": {"carriers": "holes"}, "method": {"name": "Boltzmann equation at a constant relaxation time, on HSE06's bands with spin–orbit coupling, as our own script fitted them to its levels and r²SCAN's", "program": "The DFT code and BoltzTraP2 26.3.1", "known_error": "In our only tests with gaps over 1 eV in r²SCAN, on three oxides and TiCoSb, whose gaps reach 2.2 eV, it fell short of all 14 measured coefficients, typically by a third."}, "notes": ["BoltzTraP2 interpolated the bands from 655 k-points that symmetry leaves distinct, and misses further points near the edges by about 1 meV.", "Each mass is that of one parabolic band with as many holes and the same conductivity or Seebeck coefficient.", "While one sign of carrier conducts, the coefficient depends on how the relaxation time changes with energy, and not on its length. The second set of values has scattering in proportion to the density of states, which in doped crystals missed measurements by more, nearly always falling short, and sometimes had the wrong sign.", "The highest power factor is sought among the dopings of 10¹⁷ to 10²¹ per cm³ that give the coefficient the carriers' own sign, and leave the Fermi level within 0.5 eV of the gap.", "Doping only moves the Fermi level in the static crystal's bands, which is crude at 10²¹ per cm³. Phonon drag and polarons are left out, and whether the crystal can be so doped or so heated isn't calculated.", "The remaining notes are on the crystal's structure and ground state.", "The gap in r²SCAN is typically 20 to 30% too narrow, by our tests."], "caution": "Some of these results are doubtful; see the notes after them.", "values": {"net_doping_per_cm3": [1e+18, 1e+19, 1e+20, 1e+21], "seebeck_coefficient_microvolt_per_K": {"300 K": [605, 407, 208, 22], "600 K": [651, 452, 253, 44], "900 K": [672, 474, 274, 61]}, "seebeck_coefficient_with_scattering_by_density_of_states_microvolt_per_K": {"300 K": [598, 401, 212, 40], "600 K": [669, 471, 273, 66], "900 K": [695, 496, 297, 80]}, "seebeck_coefficient_by_axis_microvolt_per_K": {"a": {"300 K": [580, 381, 180, -22], "600 K": [609, 410, 208, -10], "900 K": [625, 426, 225, 11]}, "c": {"300 K": [606, 407, 209, 22], "600 K": [652, 453, 253, 45], "900 K": [673, 474, 274, 61]}}, "conductivity_over_relaxation_time_1e18_per_ohm_m_s": {"300 K": [0.087, 0.87, 8.6, 71], "600 K": [0.081, 0.81, 8.0, 68], "900 K": [0.076, 0.76, 7.6, 64]}, "conductivity_over_relaxation_time_by_axis_1e18_per_ohm_m_s": {"a": {"300 K": [0.0033, 0.033, 0.31, 0.82], "600 K": [0.0023, 0.023, 0.22, 0.81], "900 K": [0.0018, 0.018, 0.17, 0.75]}, "c": {"300 K": [0.25, 2.5, 25, 210], "600 K": [0.24, 2.4, 24, 200], "900 K": [0.23, 2.3, 22, 190]}}, "fermi_level_below_the_valence_band_top_eV": {"300 K": [-0.12, -0.06, 0.0, 0.18], "600 K": [-0.29, -0.17, -0.04, 0.19], "900 K": [-0.47, -0.29, -0.1, 0.19]}, "conductivity_mass_in_electron_masses": {"300 K": [0.32, 0.32, 0.33, 0.4], "600 K": [0.35, 0.35, 0.35, 0.41], "900 K": [0.37, 0.37, 0.37, 0.44]}, "seebeck_mass_in_electron_masses": {"300 K": [2.4, 2.4, 2.2, 0.73], "600 K": [1.7, 1.7, 1.6, 0.75], "900 K": [1.3, 1.3, 1.3, 0.69]}, "highest_power_factor_over_relaxation_time_1e10_W_per_m_K2_s": {"300 K": 39, "600 K": 58, "900 K": 68}, "doping_at_that_power_factor_per_cm3": {"300 K": 1e+20, "600 K": 2e+20, "900 K": 3e+20}, "seebeck_coefficient_at_that_power_factor_microvolt_per_K": {"300 K": 176, "600 K": 185, "900 K": 188}, "gap_of_these_bands_eV": 2.11}, "structure": {"cell": {"a": 9.07, "c": 5.732}, "sites": [["Ca", "8c", 0.1027, 0.3002, 0], ["Sn", "2a", 0, 0, 0.4941], ["S", "2a", 0, 0, 0.0238], ["S", "8c", 0.1028, 0.3054, 0.4988]], "relaxed_in": "r²SCAN", "starting_structure": "a calculated one from the Alexandria database"}, "ground_state": {"method": "r²SCAN", "program": "dft", "energy_above_hull_meV_per_atom": 32, "magnetic_order": "none"}, "notes_on_the_results": {"notes": ["The bands are r²SCAN's, corrected by a fit to HSE06's own levels at 37 k-points. Near the edges the fit misses a point that is left out of it by about 2 meV, on average.", "The bands have a gap of 2.11 eV, against a gap of 1.68 eV in r²SCAN with spin–orbit coupling.", "Within 0.3 eV of their top, the valence bands have maxima at the zone-boundary point k = (0.5, 0.5, 0.5) (2 valleys). Here k is in the reciprocal axes of the conventional cell. Valleys with a barrier of under 15 meV between them count as one.", "The values without an axis are for grains of all orientations side by side. It can conduct under 5% as well in the plane of a and b as it does at best, so the coefficient there is of little use."]}, "run_times": {"this_property": ["r²SCAN+SOC single point with band energies, 8 runs (10 atoms, 45 k-points): from 12 s (bands at 11 k-points) to 2.5 min (bands at 153 k-points) on 16 vCPUs (Intel Xeon), summing to 7.0 min.", "r²SCAN+SOC single point with band energies (10 atoms, 45 k-points, bands at 3 k-points): 29 s on 4 vCPUs (Intel Xeon).", "Gaussian-process model of a hybrid's correction to the bands, 3 runs: 2 to 7 s each on 4 vCPUs (Intel Xeon), summing to 15 s.", "HSE06+SOC single point with band energies, 2 runs (10 atoms, 3×3×3 k-mesh, light settings): 1.8 min (bands at 13 k-points) and 2.9 min (bands at 18 k-points) on 16 vCPUs (Intel Xeon).", "BoltzTraP2, band interpolation and Boltzmann transport (10 atoms, 10 bands, 655 irreducible k-points): 29 s on 4 vCPUs (Intel Xeon).", "BoltzTraP2, band interpolation and search for valleys (10 atoms, 10 bands, 655 irreducible k-points): 16 s on 4 vCPUs (Intel Xeon).", "Together these used 3.2 vCPU-hours."]}}